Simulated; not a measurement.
{"formula": "Y2Te3", "space_group": "R-3m", "property": "point defect", "of": {"defect": "Te vacancy", "site": ["Te", "6c", 0, 0, 0.2196]}, "method": {"name": "HSE06 supercell at one k-point, with the atoms held where r²SCAN+rVV10 left them after a search in PBEsol, and corrected for its size", "program": "VASP 6.6.1, with our DFT code for the band gap and the permittivities, and pydefect 0.10.1 for the correction", "known_error": "Seven anion vacancies' levels were 0.5 eV from measured ones on average."}, "notes": ["Charges from +2 to 0 were calculated, in a supercell of 50 atoms whose images lie 11.5 Å apart. There, at one mean-value k-point, away from Γ, VASP relaxed seven defect structures with PBEsol, and then, with r²SCAN+rVV10, the best at each charge that the defect held. A relaxation stops, often at its first step in the second functional, once it is predicted to gain under 4 meV more in the first or 8 meV in the second, and that gain is counted. One that runs out of steps may have up to 50 meV left. The size correction (after Kumagai and Oba) uses a static permittivity of 7.7 to 17.2 by axis. Of two sites it is on the one that is lowest at a charge of +2, by 1.14 eV in PBEsol. Its other charges were started only there, and on another site its levels may differ.", "The remaining notes are on the crystal's structure and ground state.", "The gap in r²SCAN+rVV10 is typically 20 to 30% too narrow, by our tests.", "With spin–orbit coupling a gap in r²SCAN+rVV10 is usually too narrow, so it needn't be nearer the real one than the gap without."], "caution": "Some of these results are doubtful; see the notes after them.", "values": {"host_band_gap_eV": 1.51, "stable_charges": [2, 1, 0], "further_charges_may_be_stable": true, "transition_levels": [{"charges": "+2/+1", "above_valence_band_eV": 0.84, "below_conduction_band_eV": 0.68}, {"charges": "+1/0", "above_valence_band_eV": 1.39, "below_conduction_band_eV": 0.12}]}, "structure": {"cell": {"a": 4.365, "c": 31.413}, "sites": [["Y", "6c", 0, 0, 0.3969], ["Te", "3a", 0, 0, 0], ["Te", "6c", 0, 0, 0.2196]], "relaxed_in": "r²SCAN+rVV10", "starting_structure": "a calculated one from the Alexandria database"}, "ground_state": {"method": "r²SCAN+rVV10", "program": "our DFT code", "energy_above_hull_meV_per_atom": 74, "magnetic_order": "none"}, "notes_on_the_results": {"notes": ["VASP then ran HSE06 on three of the defect's structures and on the perfect cell, with the atoms held. Those are the states that were stable in r²SCAN or might become so, and the hybrid hasn't tested any other charge. The valence-band top is the perfect cell's highest level, moved by r²SCAN's step from its k-point to the true top, and the gap of 1.5 eV is HSE06's by our DFT code. These values leave out spin–orbit coupling, which narrows the ground state's gap by 0.21 eV.", "As the Fermi level rises through the gap, the defect's charge goes from +2 to +1, then 0. (+2/+1) lies 0.84 eV above the valence-band top and 0.68 eV below the conduction-band bottom. (+1/0) lies 1.39 eV above the valence-band top and 0.12 eV below the conduction-band bottom. No negative state was found to be stable in the gap.", "Counting from the valence-band top, the study from r²SCAN+rVV10's energies, in the same gap, has (+2/+1) at 0.68 eV; (+1/0) at 1.34 eV.", "At a charge of +2, its 3 nearest Y (at first 2.97 Å away) move about 0.35 Å outwards. At a charge of +1, with one unpaired electron and 83% of the atoms' spin on three Y, its 3 nearest Y (at first 2.97 Å away) move about 0.1 Å outwards. At a charge of 0, its 3 nearest Y (at first 2.97 Å away) move about 0.05 Å inwards.", "No run was made at a negative charge, since the search stops where PBEsol shows no level of the defect's own for more electrons, so such a state isn't ruled out.", "The remaining notes are on the crystal's structure and ground state.", "The crystal lies 74 meV per atom above another structure of this formula, one from the Materials Project in space group Fddd."]}, "run_times": {"this_property": ["Our DFT code, r²SCAN single point, 2 runs (5 atoms): 5 s (64 k-points) and 9 s (338 k-points) on 4 vCPUs (Intel Xeon).", "Our DFT code, r²SCAN single point with band energies, 4 runs (5 atoms): from 7 s (64 k-points, bands at 19 k-points) to 9 s (64 k-points, bands at 49 k-points) on 4 vCPUs (Intel Xeon), summing to 31 s.", "Our DFT code, HSE06 single point with band energies (5 atoms, 100 k-points, bands at 4 k-points): 80 s on 16 vCPUs (Intel Xeon).", "Our DFT code, r²SCAN DFPT Γ-point phonons, permittivity and Born charges with their ground state (5 atoms, 100 k-points, 500-point k-mesh for the density and further k-points of its own for the field's response): 71 s on 16 vCPUs (Intel Xeon).", "pydefect, finite-size charge corrections, 8 runs: 2 to 4 s each on 4 vCPUs, summing to 24 s.", "Its runs, timed or not, include those on the perfect crystal, and the semilocal search for the defect's structures."]}}